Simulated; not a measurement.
{"material": "amorphous Ta₀.₈Y₀.₂O₂.₃ on 4H-SiC", "family": "amorphous insulators on GaN and silicon carbide", "design": {"channel": "4H-SiC", "host": "Ta", "guest": "Y", "share": 0.2, "nitrogen": 0}, "what": "one cell of amorphous Ta₀.₈Y₀.₂O₂.₃", "formula": "Ta24Y6O69", "method": "Quenched from the melt with the learned potential PET-MAD, which also gave the vibrations, and relaxed with its cell in r²SCAN (our DFT code). The gap with vibrations is from one snapshot, so its difference from the gap at rest is noisy. A gap is at Γ. It passes over one filled level for every 20 anions, and up to as many empty ones that are spread over fewer than ten atoms. The optical permittivity is from r²SCAN in VASP.", "check_against_measurements": {"summary": "Barriers for holes were compared with 18 photoemission values from three groups, mostly of simple oxides on GaN. A change of insulator within one group's values was 0.63 eV off, against 1.03 eV for predicting no change, but among the metal oxides alone it was hardly better than predicting no change. Barriers for electrons failed the same check (1.6 eV off, no better than no change), and oxynitrides, the interface's own dipole and the other properties are unchecked.", "properties": {"barrier for holes": {"bar": "missed, with an error in a change of 0.63 eV, where 0.5 was allowed and predicting no change gives 1.03", "least_change_taken_as_resolved": "0.65 eV"}}, "failed": {"barrier for electrons": "an error in a change of 1.63 eV, against a bar of 0.50 and 1.60 for predicting no change"}}, "known_limit": "Against 12 measured cases on GaN and SiC, ten of this method's conduction edges were within about 0.8 eV, as often high as low. MgO's was about 3 eV too low, and that of an oxide of Al and Ti 1.5 eV too high. So a change in the barrier for electrons between insulators was no better than predicting none.", "caveats": ["By our own rule, a cell is partly crystallised if its cations' strongest Bragg peak is over half a perfect crystal's. Glassy ones have 0.15 to 0.4 of it, and some lie between.", "The hybrid's gaps of these glasses can miss those of real films by about 2 eV either way. Silica's is 9.9 eV against a measured 8.9 (Afanas'ev and Stesmans, 2000), and MgO's barriers on GaN are 2.3 eV for holes and 0.1 for electrons, against a measured 1.2 and 2.8 (Supardan and colleagues, 2019)."], "quench_ps": 13.8, "partly_crystallised": false, "density_g_cm3": 6.629, "optical_permittivity_zz": 3.789, "gap_ev": {"r2scan": 4.024, "hse06": 5.085, "dielectric_dependent_pbe0": 5.981, "dielectric_dependent_pbe0_with_vibrations": 5.933}, "cations": {"Ta": {"anions_around": 5.5, "median_bond_angstrom": 1.949}, "Y": {"anions_around": 7.0, "median_bond_angstrom": 2.334}}, "largest_force_left_ev_angstrom": 0.024, "structure_from_learned_potential": {"lattice_angstrom": [[11.462, 0.0, 0.0], [0.0, 11.462, 0.0], [0.0, 0.0, 11.462]], "sites_fractional": [["O", 0.0184, 0.5891, 0.0585], ["Y", 0.4515, 0.3492, 0.9016], ["O", 0.9315, 0.458, 0.5934], ["O", 0.7915, 0.6115, 0.0214], ["Ta", 0.2253, 0.323, 0.3587], ["O", 0.8743, 0.9536, 0.7483], ["O", 0.0851, 0.3721, 0.4439], ["Ta", 0.9232, 0.2791, 0.6011], ["O", 0.1497, 0.584, 0.606], ["O", 0.5145, 0.5141, 0.3406], ["Ta", 0.607, 0.7175, 0.5911], ["O", 0.3994, 0.0024, 0.744], ["O", 0.2941, 0.4273, 0.7795], ["O", 0.3153, 0.439, 0.4546], ["O", 0.4908, 0.1547, 0.8802], ["Ta", 0.9786, 0.832, 0.7886], ["Ta", 0.4013, 0.648, 0.0698], ["Ta", 0.7972, 0.0422, 0.1025], ["O", 0.8623, 0.9032, 0.0474], ["Ta", 0.038, 0.5302, 0.4985], ["O", 0.3005, 0.3863, 0.2296], ["O", 0.0688, 0.664, 0.8307], ["O", 0.236, 0.3018, 0.9946], ["Ta", 0.9121, 0.8034, 0.3799], ["O", 0.5948, 0.2486, 0.3355], ["O", 0.8145, 0.1303, 0.2445], ["O", 0.6452, 0.987, 0.1446], ["O", 0.1649, 0.8162, 0.1592], ["O", 0.556, 0.9456, 0.9233], ["O", 0.2874, 0.7209, 0.7437], ["O", 0.9323, 0.648, 0.445], ["O", 0.0676, 0.2846, 0.6958], ["Ta", 0.2422, 0.0413, 0.8197], ["O", 0.4001, 0.8017, 0.1641], ["O", 0.5239, 0.79, 0.7162], ["O", 0.2734, 0.5905, 0.9532], ["O", 0.4447, 0.7273, 0.9339], ["O", 0.3059, 0.9299, 0.9299], ["O", 0.0131, 0.3271, 0.0605], ["O", 0.305, 0.1918, 0.4046], ["Ta", 0.3877, 0.0393, 0.4343], ["Ta", 0.0312, 0.9178, 0.0907], ["Ta", 0.7931, 0.9944, 0.6072], ["O", 0.1081, 0.5689, 0.3262], ["O", 0.972, 0.0854, 0.0845], ["O", 0.6746, 0.4282, 0.1549], ["Y", 0.5864, 0.8194, 0.2694], ["O", 0.2979, 0.1986, 0.7657], ["Ta", 0.9302, 0.5906, 0.9205], ["Y", 0.1974, 0.8003, 0.5839], ["O", 0.8929, 0.9179, 0.4879], ["O", 0.7056, 0.8517, 0.5867], ["O", 0.8586, 0.4693, 0.847], ["O", 0.865, 0.7301, 0.8438], ["O", 0.8018, 0.2857, 0.6973], ["O", 0.126, 0.1456, 0.8928], ["O", 0.5218, 0.2512, 0.0683], ["Ta", 0.1718, 0.3096, 0.8195], ["Ta", 0.1898, 0.7035, 0.2963], ["O", 0.4823, 0.5803, 0.6007], ["O", 0.141, 0.2327, 0.2325], ["O", 0.8361, 0.2986, 0.4503], ["Ta", 0.3032, 0.9404, 0.1503], ["O", 0.7651, 0.7872, 0.3181], ["O", 0.5466, 0.3051, 0.7264], ["O", 0.2758, 0.6118, 0.1752], ["O", 0.7231, 0.1303, 0.9902], ["Ta", 0.518, 0.1445, 0.7067], ["O", 0.609, 0.4698, 0.8996], ["O", 0.1014, 0.7951, 0.4011], ["O", 0.9674, 0.8817, 0.2418], ["O", 0.7101, 0.6042, 0.6321], ["O", 0.2832, 0.9824, 0.3001], ["O", 0.4681, 0.1301, 0.5529], ["Y", 0.1601, 0.4746, 0.0776], ["O", 0.1698, 0.026, 0.0915], ["Ta", 0.6513, 0.5392, 0.0479], ["O", 0.319, 0.9338, 0.5284], ["Y", 0.7082, 0.4447, 0.7358], ["O", 0.5683, 0.6661, 0.1267], ["O", 0.9152, 0.1166, 0.5847], ["O", 0.4565, 0.4899, 0.0593], ["O", 0.1537, 0.9536, 0.723], ["O", 0.4193, 0.0468, 0.1091], ["Ta", 0.5546, 0.0967, 0.0233], ["Ta", 0.738, 0.1938, 0.3742], ["Y", 0.4991, 0.3669, 0.2224], ["Ta", 0.1054, 0.2032, 0.0757], ["O", 0.5436, 0.7217, 0.4375], ["Ta", 0.4483, 0.8636, 0.8405], ["O", 0.3078, 0.6943, 0.4129], ["O", 0.6607, 0.0707, 0.6978], ["O", 0.5092, 0.9681, 0.36], ["O", 0.0595, 0.8748, 0.9347], ["O", 0.0988, 0.453, 0.8725], ["Ta", 0.212, 0.5871, 0.7963], ["O", 0.0201, 0.7857, 0.6429], ["Ta", 0.4185, 0.5679, 0.4535], ["O", 0.711, 0.0745, 0.4751]]}, "structure_after_r2scan": {"lattice_angstrom": [[11.602, -0.107, -0.156], [-0.107, 11.297, -0.019], [-0.156, -0.019, 11.433]], "sites_fractional": [["O", 0.0225, 0.5958, 0.059], ["Y", 0.4566, 0.348, 0.8962], ["O", 0.9398, 0.4646, 0.5963], ["O", 0.7926, 0.6132, 0.0223], ["Ta", 0.2229, 0.3259, 0.3584], ["O", 0.8817, 0.9572, 0.7435], ["O", 0.0833, 0.3703, 0.4494], ["Ta", 0.9267, 0.2831, 0.5979], ["O", 0.1573, 0.589, 0.6107], ["O", 0.5101, 0.5059, 0.3469], ["Ta", 0.6091, 0.7156, 0.5946], ["O", 0.391, 0.9995, 0.7434], ["O", 0.2945, 0.4334, 0.7883], ["O", 0.3083, 0.4434, 0.4592], ["O", 0.4891, 0.1518, 0.8769], ["Ta", 0.983, 0.8335, 0.7819], ["Ta", 0.4042, 0.6482, 0.0718], ["Ta", 0.7945, 0.0352, 0.1022], ["O", 0.8595, 0.8939, 0.0527], ["Ta", 0.0438, 0.5311, 0.4984], ["O", 0.303, 0.3842, 0.2323], ["O", 0.0706, 0.6683, 0.8302], ["O", 0.2286, 0.3035, 0.0008], ["Ta", 0.9129, 0.8004, 0.3792], ["O", 0.5951, 0.2446, 0.3311], ["O", 0.8152, 0.1291, 0.2424], ["O", 0.6427, 0.9833, 0.146], ["O", 0.1642, 0.8135, 0.1563], ["O", 0.5393, 0.9415, 0.9255], ["O", 0.293, 0.7342, 0.756], ["O", 0.9344, 0.6398, 0.4343], ["O", 0.0676, 0.2855, 0.6993], ["Ta", 0.2405, 0.0406, 0.8217], ["O", 0.4021, 0.8062, 0.1575], ["O", 0.5279, 0.7953, 0.7157], ["O", 0.2712, 0.5998, 0.9598], ["O", 0.4539, 0.7186, 0.9326], ["O", 0.3006, 0.9312, 0.9353], ["O", 0.0062, 0.3273, 0.041], ["O", 0.3011, 0.1921, 0.3998], ["Ta", 0.3851, 0.0384, 0.4317], ["Ta", 0.0285, 0.9158, 0.0922], ["Ta", 0.7957, 0.9965, 0.6034], ["O", 0.1146, 0.5615, 0.3218], ["O", 0.9663, 0.0829, 0.0811], ["O", 0.6744, 0.4319, 0.1598], ["Y", 0.5874, 0.8222, 0.2724], ["O", 0.2949, 0.2027, 0.7725], ["Ta", 0.9286, 0.5968, 0.9229], ["Y", 0.1952, 0.8009, 0.585], ["O", 0.8927, 0.9154, 0.4883], ["O", 0.7095, 0.8498, 0.5862], ["O", 0.8637, 0.4696, 0.8491], ["O", 0.8672, 0.7333, 0.8392], ["O", 0.8079, 0.2857, 0.6933], ["O", 0.125, 0.1425, 0.8929], ["O", 0.5265, 0.2515, 0.0627], ["Ta", 0.1717, 0.3097, 0.8253], ["Ta", 0.1912, 0.703, 0.2947], ["O", 0.4795, 0.5826, 0.6048], ["O", 0.1254, 0.2489, 0.2297], ["O", 0.8343, 0.3049, 0.4477], ["Ta", 0.3024, 0.9424, 0.1416], ["O", 0.7664, 0.7873, 0.3161], ["O", 0.5526, 0.3009, 0.7256], ["O", 0.2829, 0.6115, 0.1798], ["O", 0.7197, 0.1211, 0.987], ["Ta", 0.5221, 0.1372, 0.7068], ["O", 0.6139, 0.4673, 0.9021], ["O", 0.1044, 0.7892, 0.4026], ["O", 0.9714, 0.8826, 0.2463], ["O", 0.7093, 0.6008, 0.6374], ["O", 0.2854, 0.9786, 0.2946], ["O", 0.4649, 0.1315, 0.554], ["Y", 0.1601, 0.4771, 0.0811], ["O", 0.1641, 0.0293, 0.0977], ["Ta", 0.6517, 0.5424, 0.0515], ["O", 0.315, 0.9344, 0.5263], ["Y", 0.7109, 0.4395, 0.7395], ["O", 0.5703, 0.6676, 0.1335], ["O", 0.9185, 0.1189, 0.5771], ["O", 0.4595, 0.4888, 0.0573], ["O", 0.1481, 0.9481, 0.726], ["O", 0.4191, 0.0528, 0.1117], ["Ta", 0.5533, 0.0915, 0.0214], ["Ta", 0.739, 0.1949, 0.3694], ["Y", 0.4984, 0.3631, 0.2198], ["Ta", 0.0953, 0.2051, 0.073], ["O", 0.5463, 0.719, 0.4393], ["Ta", 0.4364, 0.8516, 0.8333], ["O", 0.311, 0.6972, 0.4117], ["O", 0.6626, 0.0664, 0.6949], ["O", 0.5073, 0.9672, 0.3659], ["O", 0.0553, 0.8774, 0.936], ["O", 0.1048, 0.4593, 0.8722], ["Ta", 0.2116, 0.5908, 0.8], ["O", 0.0173, 0.7816, 0.6359], ["Ta", 0.4182, 0.5693, 0.4544], ["O", 0.7127, 0.0735, 0.4704]]}, "run_times": ["r²SCAN and HSE06 on the channel's crystal in our DFT code (8 atoms): 8 s on 16 vCPUs (Intel Xeon).", "melt, quench and vibrations of the glass with PET-MAD, 6 runs (99 atoms): 1,159 to 2,492 s each on 4 vCPUs (AMD EPYC, Intel Xeon).", "r²SCAN relaxation of the glass in our DFT code, 6 runs (99 atoms): 208 to 518 s each on 16 vCPUs (AMD EPYC, Intel Xeon).", "levels of the glass in our DFT code, once with HSE06 and twice with dielectric-dependent PBE0, 6 runs (99 atoms): 199 to 825 s each on 16 vCPUs (AMD EPYC, Intel Xeon).", "melt and quench of the insulator on the channel with PET-MAD, 10 runs (279 atoms): 1,349 to 1,879 s each on 16 vCPUs (AMD EPYC).", "r²SCAN relaxation of the stack in our DFT code, 10 runs (375 atoms): 204 to 418 s each on 16 vCPUs (AMD EPYC, Intel Xeon)."]}